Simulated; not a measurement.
{"property": "migration barrier of a dopant or an impurity", "host": "GeO2", "host_structure": "α-quartz", "guest": "Br", "defect": "interstitial Br", "charge": -1, "unpaired_electrons": 0, "choice_of_charge": "A rough first look in r²SCAN tried the charges +1 and −1. This one was taken as the lowest of those over part of the gap. It needn't be the stable one at a given Fermi level.", "definition": "The highest point of the lowest path that was found on which the guest can travel without end in at least one direction, counted from the defect's lowest form (a form is a relaxed local minimum), at a fixed charge and spin. As for diffusion in equilibrium, the path needn't pass through that form, though a guest that starts there has to get out of it first. The guest may take a host atom's site while that atom stays beside it (within 3.3 Å for the lowest form, unless the path has a lower one, and about 4.7 Å on the way, or 0.3 Å more in the larger cell). It leaves out the energy to form the defect, and any trapping at others.", "method": "Plane-wave PAW DFT in our DFT code, on the host's r²SCAN lattice, with the supercell fixed and all atoms free. Forms were relaxed from many starts and joined by climbing-image elastic bands, in r²SCAN at 420 eV, in 72 sites with one mean-value k-point. The search then went on from its low forms and hops in 243 sites with the Γ point. In all it took 122 relaxations and 78 bands in r²SCAN. r²SCAN's barrier is from single points on the deciding structures, at 520 eV with one mean-value k-point. HSE06's adds to each of those the change from r²SCAN to HSE06 in the 72-site cell, where both relaxed the forms and the bands. HSE06 had no search of its own. The barrier has no spin polarisation. Single points at 420 eV, with the searches' k-points, then tested the lowest form and the highest saddle against r²SCAN's triplet and, if that lay under 2.5 eV above, against a start with opposite spins. Warnings about magnetism can come from those. A charged cell has a uniform background, and no correction, which would nearly cancel in a barrier. There is no zero-point, thermal, spin–orbit or added dispersion term.", "known_errors": "Against measured barriers of interstitials, r²SCAN missed 13 in covalent semiconductors, mostly silicon, by 0.11 eV on average (at worst 0.75 too low); 5 of H, Li and He in TiO₂, SnO₂ and In₂O₃ by 0.42 eV on average (at worst 1.15 too low); and 10 loosely measured ones, most in nitrides, by 0.43 eV on average (at worst 1.15 too low). HSE06 did about as well. None was of a halogen or in HfO₂, ZrO₂ or Al₂O₃, and a measured barrier can include trapping or be along a harder direction. The search can miss a lower form or path. A second one, with other random starts and twice the effort, moved 3 of 97 barriers by over 0.1 eV. VASP, on the same structures, came within 0.02 eV of 18 r²SCAN barriers of closed-shell defects in hosts with a gap, on average, and 0.11 at worst.", "migration_barrier_eV": {"r2SCAN": 0.21, "HSE06": 0.2}, "r2SCAN_barrier_is_for_travel": "along [0 0 1]", "directions": {"about": "These are r²SCAN's as relaxed, and those by extent count from form A. Directions and planes are in the conventional cell, and stand for their equivalents, which together may span more dimensions than one path does. All but the lowest had a lighter search, and so are upper bounds.", "r2SCAN_barriers_by_extent_of_travel_eV": {"along [0 0 1]": 0.21, "in all three dimensions": 0.75}}, "path": {"about": "Structures and energies here are r²SCAN's as relaxed, before the final single points, and energies count from form A. A letter stands for all of a form's copies by symmetry, and a hop may be taken either way. Up to five of the lowest forms are listed, with those on the path. Other atoms than those named may lie well off their sites.", "forms": {"A": {"r2SCAN_energy_eV": 0.0, "is": "Br between the sites, with a displaced O atom 2.8 Å from it. Nearest to the guest are 1 Ge at 2.40 Å, 1 Ge at 2.75 Å, 5 O at 2.79 to 2.99 Å and 1 Ge at 2.97 Å."}, "B": {"r2SCAN_energy_eV": 0.14, "is": "Br between the sites. Nearest to the guest are 1 Ge at 2.43 Å, 5 O at 2.65 to 2.99 Å and 2 Ge at 2.85 to 2.96 Å."}, "C": {"r2SCAN_energy_eV": 0.48, "is": "Br between the sites, with a displaced O atom 2.8 Å from it. Nearest to the guest are 1 Ge at 2.24 Å and 2 O at 2.76 to 2.77 Å."}, "D": {"r2SCAN_energy_eV": 3.37, "is": "Br 0.6 Å from a site of O, with a displaced O atom 1.9 Å from it. Nearest to the guest are 1 O at 1.86 Å."}, "E": {"r2SCAN_energy_eV": 3.78, "is": "Br between the sites. Nearest to the guest are 2 O at 1.99 to 2.00 Å."}}, "hops": [{"hop": 1, "between": ["A", "A"], "largest_moves": "Br by 2.0 Å, O by 1.3 Å and O by 1.3 Å", "r2SCAN_energies_along_it_eV": [0.0, 0.05, 0.16, 0.21, 0.17, 0.05, 0.0], "is_the_highest": true}, {"hop": 2, "between": ["A", "B"], "largest_moves": "O by 0.9 Å and Br by 0.6 Å", "r2SCAN_energies_along_it_eV": [0.0, 0.08, 0.19, 0.17, 0.14]}, {"hop": 3, "between": ["A", "B"], "largest_moves": "O by 1.1 Å and Br by 1.0 Å", "r2SCAN_energies_along_it_eV": [0.0, 0.08, 0.19, 0.18, 0.14]}], "a_sequence_of_hops_that_repeats": [1, 2, 3], "at_the_highest_saddle": "Nearest to the guest are 1 Ge at 2.35 Å and 4 O at 2.78 Å."}, "r2SCAN_as_relaxed_by_sites_in_the_supercell_eV": {"72": 0.08, "243": 0.21, "72, for the larger cell's form and saddle": 0.22}, "structures": {"about": "The cells are the host's r²SCAN ones. The atoms are those within 4.5 Å of the guest, in Å from it, as r²SCAN relaxed them. The saddle needn't lie beside the lowest form.", "space_group": "P3_121 (152)", "conventional_cell_ang": [[4.986, 0.0, 0.0], [-2.493, 4.318, 0.0], [0.0, 0.0, 5.677]], "supercell_ang": [[-7.48, 12.955, 0.0], [-7.48, -12.955, 0.0], [0.0, 8.637, 17.032]], "lowest_form": ["Br 0.00 0.00 0.00", "Ge 2.27 0.71 -0.32", "Ge 1.48 -1.73 1.54", "O 2.60 -0.87 0.52", "O -2.27 1.40 0.97", "O 1.48 2.26 -0.89", "O -2.15 0.41 -1.97", "Ge -1.35 -1.10 -2.41", "O -1.53 -2.30 -1.15", "O 0.48 -1.00 2.82", "O 0.30 -0.86 -2.94", "Ge -3.03 0.87 -0.52", "O 0.31 2.52 1.95", "O 0.65 -3.12 0.84", "O -2.10 -1.74 1.87", "Ge -1.33 2.81 1.40", "Ge -0.36 -3.45 -0.54", "O 3.10 0.38 -1.85", "Ge -1.19 -1.14 3.24", "O 3.25 1.42 0.95", "O -3.99 -0.49 0.00", "O -1.34 3.79 -0.04", "Ge 1.38 3.17 -2.34", "O -1.79 0.42 3.76", "Ge -3.77 -1.53 1.38", "O 0.65 -3.86 -1.92", "O 0.43 2.47 -3.65", "O 2.77 -2.41 2.55"], "highest_saddle": ["Br 0.00 0.00 0.00", "Ge -1.17 -2.03 0.00", "O 1.59 1.71 1.51", "O 0.68 2.23 -1.51", "O -2.55 -0.98 0.53", "O 0.43 -2.69 -0.53", "Ge -1.03 2.04 -1.89", "Ge 2.28 0.13 1.89", "O 1.26 -1.17 2.46", "O -1.64 0.50 -2.46", "Ge 1.51 2.62 0.00", "O -1.94 2.63 -0.52", "O 3.25 -0.37 0.52", "Ge 1.39 -2.58 -1.94", "Ge -2.93 -0.09 1.94", "O 1.15 -1.29 -3.12", "O -1.69 0.35 3.12", "O -1.29 -3.07 1.43", "O -2.02 -2.65 -1.43", "O 3.23 0.46 -2.36", "O -1.22 3.02 2.36", "O 3.16 2.79 -0.54", "O 0.84 4.13 0.54", "O 3.06 -2.59 -1.43", "O -3.77 1.36 1.43", "Ge 3.81 -1.93 0.01", "Ge -3.58 2.33 -0.01", "Ge 2.20 -0.03 -3.69", "Ge -1.12 1.89 3.69"]}, "warnings_in_any_run_including_those_set_aside": {"cutoff_below_recommended": "The cutoff of 420 eV is below the recommended 500 eV.", "neb_end_point": "The first end point is at least 0.294 eV higher than another geometry on the same side of the energy maximum, so the barrier from this end point is underestimated."}, "run_times": ["a first look at one charge, with several r²SCAN relaxations side by side, in our DFT code (73 atoms): 192 s on 16 vCPUs (AMD EPYC).", "a stretch of the search, which is many r²SCAN relaxations and elastic bands, in our DFT code, 2 runs (73 to 244 atoms): 4,074 to 6,076 s each on 16 vCPUs (AMD EPYC).", "r²SCAN single point, in our DFT code, 2 runs (73 atoms): 17 to 19 s each on 16 vCPUs (AMD EPYC).", "r²SCAN single point, at the higher cutoff and on the finer mesh, in our DFT code, 5 runs (244 atoms): 72 to 81 s each on 16 vCPUs (AMD EPYC).", "relaxations in r²SCAN and then in HSE06, in our DFT code, 2 runs (73 atoms): 66 to 81 s each on 16 vCPUs (AMD EPYC).", "elastic bands in r²SCAN and then in HSE06, with their ends' relaxations, in our DFT code, 3 runs (73 atoms): 237 to 308 s each on 16 vCPUs (AMD EPYC).", "HSE06 single point, in our DFT code (73 atoms): 40 s on 16 vCPUs (AMD EPYC).", "r²SCAN single points that test a closed shell against spin-polarised states, in our DFT code, 3 runs (73 to 244 atoms): 56 to 268 s each on 16 vCPUs (AMD EPYC)."]}